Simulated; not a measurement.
{"subject": "Diffusion of one V adatom on W(110)", "series": ["Adatoms on W(110), in which the adatom changes", "V adatoms on metals' bcc (110) faces, in which the substrate's metal changes"], "substrate": "The cell has W₆₄ and one adatom, in 10.95 × 10.95 Å at 109°, and is 22.2 Å high. It was cut from the bcc crystal (a = 3.162 Å in r²SCAN+rVV10), with close-packed rows along x, and its lowest 32 atoms are held. The clean slab was relaxed in each semilocal method, also from one random shake, which found nothing lower by over 0.02 eV. No other reconstruction was tried, whatever the real face does.", "method": {"r²SCAN+rVV10": "Plane-wave PAW in the DFT code, with a cutoff of 450 eV (the middle of a smooth one), 3 × 3 k-points centred on Γ, Gaussian smearing of 0.15 eV extrapolated to zero, and a dipole correction. Spin is collinear, with a free moment. Each site and saddle is converged to 0.03 eV/Å on DFT's own forces, and each saddle's DFT curvature along its path is negative or nearly zero, unless a doubt says otherwise. Forces had an SCF tolerance of 1e-6 eV an atom, which is looser than the default. Each energy had the default, and the program's search for lower electronic states.", "PBEsol": "Converged in the same way at its own lattice constant (-0.2%), with a cutoff of 420 eV. Its points began at r²SCAN+rVV10's, and it had no search of its own for other sites or paths.", "RPBE": "Converged in the same way at its own lattice constant (+1.1%), with a cutoff of 420 eV. Its points began at r²SCAN+rVV10's, and it had no search of its own for other sites or paths.", "search": "The learned potential PET-OMat-S v1.0.0, corrected to this case's 10 r²SCAN+rVV10 points, proposed the structures. From 6 unlike places it found 1 site and traced 2 paths between sites, and 2 exchanges with one surface atom, of which DFT followed the lowest if it came within about 0.6 eV of the hops. Every energy here is DFT's, but which sites a saddle joins, and the stability of each point in other directions, rest on that corrected potential. An exchange that DFT didn't follow can still end far below the adatom's lowest site.", "left_out": "The energies have no zero-point or thermal part, and no spin–orbit coupling. The cell is neutral, and the surface has no defects but those named."}, "known_errors": ["Against 87 measured barriers on flat faces, mostly of metals, r²SCAN+rVV10's median error is 26% (0.08 eV), more often too high than too low, which misses our mark of 20%. Between cases that share an adatom or a substrate and differ by over 0.1 eV, it has the right order in 169 of 186 pairs, with a mean error of 47% of the mean difference. The measurements have errors too, and those of different laboratories sometimes differ severalfold. On the 67 that all three have, the median errors are 25% in r²SCAN+rVV10, 26% in PBEsol and 19% in RPBE.", "Against 26 measured adsorption energies of metal atoms, nearly all on metals, r²SCAN+rVV10's median error is 26% (0.53 eV; always guessing the measured median gives 15%), and it binds too strongly in 21. That misses our mark of 10%.", "A harder search from other starts, begun on another potential, was made for 24 random cases of this sort. It changed none of 31 barriers by over 0.03 eV, and 2 more had a value in only one of the searches. Rearranged structures are only met by chance, and it met one over 0.1 eV below the usual search's lowest in 1 of those cases. In one its lowest site was 1.6 eV (20%) higher.", "In 15 random cases on flat metals, two more layers with a finer k-mesh and more vacuum changed barriers by a mean of 0.01 eV (2% of their mean size) and at most 0.03 eV, and adsorption energies by a mean of 0.04 eV (1% or less of their mean size) and at most 0.14 eV. In 1 case the larger cell gave no barrier. In one more the two cells' lowest sites were unlike structures, 2.8 eV apart.", "In 11 random cases on flat metals, a wider cell changed barriers by a mean of 0.01 eV (3% of their mean size) and at most 0.07 eV, and adsorption energies by a mean of 0.04 eV (1% of their mean size) and at most 0.11 eV. In one more the two cells' lowest sites were unlike structures, 1.1 eV apart."], "meanings": "An adsorption energy is from the clean slab and the free atom, and is negative where the atom binds. A barrier for hopping is the highest saddle on the lowest route that was found from the adatom's lowest site to a copy of it, less that site's energy. A structure counts as rearranged, and not as a site, if an atom of the slab has left its place, or if the adatom lies over 2 Å below where it would touch the slab from above (by covalent radii).", "energies_eV": {"barrier for hopping, in the easiest direction": {"r²SCAN+rVV10": 0.567, "PBEsol": 0.597, "RPBE": 0.566}, "adsorption energy": {"r²SCAN+rVV10": -4.696, "PBEsol": -5.399, "RPBE": -4.502}}, "agreement_between_methods": ["The barrier for hopping spans 0.031 eV among these 3 methods, or 5% of their mean size.", "The adsorption energy spans 0.897 eV among these 3 methods, or 18% of their mean size.", "They agree on the sign of each energy that more than one of them gives."], "rates_per_second": {"about": "At 25, 100, 250 and 400 °C, for crossing one copy of that saddle from the site that its barrier counts from, by transition-state theory with no tunnelling or recrossing. Every method takes r²SCAN+rVV10's prefactors, which treat the adatom alone, on a held slab, as a quantum harmonic oscillator. The prefactors haven't been checked against measurements, and an error of 0.1 eV in a barrier changes a rate 49-fold at 25 °C and 5.6-fold at 400 °C.", "hopping, in the easiest direction": {"prefactor": "3.7e12, 3.7e12, 3.7e12, 3.7e12 (from vibrations of 2.9, 4.4 and 6.8 THz at the site, and 3.8 and 6.2 THz across the saddle)", "r²SCAN+rVV10": "9.7e2, 8.1e4, 1.3e7, 2.1e8", "PBEsol": "3.0e2, 3.2e4, 6.5e6, 1.2e8", "RPBE": "1.0e3, 8.4e4, 1.3e7, 2.1e8", "fastest_over_slowest": "3.3, 2.6, 2, 1.7"}}, "routes_in_r²SCAN+rVV10": {"barrier for hopping, in the easiest direction": "Routes of this height span the whole plane. On the corrected potential one of them has 1 move, of 2.7 Å, and advances by (2.7, 0.0) Å."}, "sites_and_saddles_in_r²SCAN+rVV10": {"lowest site": {"place": "a long bridge (the lattice's own site)", "nearest_neighbours_A": "2 W at 2.50, 2 W at 2.88", "height_over_the_clean_slab's_outermost_atom_A": 1.91, "most_displaced_atom_of_the_slab": "W, by 0.07 Å", "adatom's_Bader_charge_e": 0.47, "adatom's_Hirshfeld_moment_muB": 2.2, "cell's_moment_muB": 1.78, "change_in_the_work_function_eV": -0.66, "atoms_around_the_adatom_A": "V 0.00 0.00 0.00; W 0.93 1.31 -1.91; W -0.93 -1.31 -1.91; W 1.80 -1.27 -1.85; W -1.80 1.27 -1.85; W 0.00 0.00 -4.10"}, "saddle of the hop": {"energy_over_the_lowest_site_eV": 0.567, "place": "a short bridge", "nearest_neighbours_A": "2 W at 2.47", "height_over_the_clean_slab's_outermost_atom_A": 1.99, "most_displaced_atom_of_the_slab": "W, by 0.07 Å", "adatom's_Bader_charge_e": 0.49, "adatom's_Hirshfeld_moment_muB": 2.47, "cell's_moment_muB": 1.96, "change_in_the_work_function_eV": -0.69, "adatom's_rough_share_of_the_motion_along_the_path": 0.97, "atoms_around_the_adatom_A": "V 0.00 0.00 0.00; W 0.45 -1.35 -2.01; W -0.45 1.35 -2.01; W 2.25 1.27 -1.95; W -2.25 -1.27 -1.95; W 3.18 -1.30 -1.96; W -3.18 1.30 -1.96"}}, "clean_surface": {"work_function_eV": {"r²SCAN+rVV10": 4.98, "PBEsol": 4.91, "RPBE": 4.67}, "top_layer's_d_band_centre_from_the_Fermi_level_eV": {"r²SCAN+rVV10": {"W": 0.0}}}, "free_atom": {"moment_muB": {"r²SCAN+rVV10": 5.0, "PBEsol": 5.0, "RPBE": 5.0}, "has_fractional_occupations_in": ["PBEsol"], "note": "Each is that method's lowest state, while the real atom has 3 unpaired electrons (by ASE's table)."}, "notes_on_the_results": {"doubts": ["The methods give the adatom unlike spins at its lowest site, with 2.2 μB in r²SCAN+rVV10, 1.1 μB in PBEsol and 1.6 μB in RPBE."]}, "run_times": ["r²SCAN+rVV10 relaxation of a bulk metal in the DFT code (1 atoms): 9 s on 8 vCPUs (AMD EPYC).", "r²SCAN+rVV10 relaxation of a clean slab (64 atoms): 432 s on 16 vCPUs (AMD EPYC).", "search for sites and paths on the learned potential PET-OMat-S v1.0.0 (65 atoms): 178 s on 8 vCPUs (AMD EPYC).", "r²SCAN+rVV10 single points that steer the search in the DFT code, 3 runs (65 atoms): 12 to 18 s each on one H100.", "search for sites and paths on the learned potential PET-OMat-S v1.0.0, corrected to the DFT points so far, 2 runs (65 atoms): 99 to 155 s each on 8 vCPUs (AMD EPYC, Intel Xeon).", "r²SCAN+rVV10 points that settle a minimum, and its search for lower states, in the DFT code (65 atoms): 37 s on one H100.", "r²SCAN+rVV10 points that settle a saddle, and its search for lower states, in the DFT code (65 atoms): 43 s on one H100.", "r²SCAN+rVV10 single point of a clean slab, with the search for lower states, in the DFT code (64 atoms): 322 s on 16 vCPUs (AMD EPYC).", "r²SCAN+rVV10 states of a free atom in the DFT code (1 atoms): 68 s on 8 vCPUs (AMD EPYC).", "r²SCAN+rVV10 single points for the adatom's vibrations in the DFT code, 2 runs (65 atoms): 36 to 42 s each on one H100.", "PBEsol relaxation of a bulk metal in the DFT code (1 atoms): 8 s on 8 vCPUs (AMD EPYC).", "PBEsol relaxation of a clean slab, 2 runs (64 atoms): 22 to 196 s each on 16 vCPUs (AMD EPYC).", "PBEsol single point of a clean slab, with the search for lower states, in the DFT code (64 atoms): 198 s on 16 vCPUs (AMD EPYC).", "PBEsol states of a free atom in the DFT code (1 atoms): 22 s on 8 vCPUs (AMD EPYC).", "PBEsol points that settle a minimum, and its search for lower states, in the DFT code (65 atoms): 52 s on one H100.", "PBEsol points that settle a saddle, and its search for lower states, in the DFT code (65 atoms): 35 s on one H100.", "RPBE relaxation of a bulk metal in the DFT code (1 atoms): 7 s on 8 vCPUs (AMD EPYC).", "RPBE relaxation of a clean slab, 2 runs (64 atoms): 18 to 209 s each on 16 vCPUs (AMD EPYC).", "RPBE single point of a clean slab, with the search for lower states, in the DFT code (64 atoms): 231 s on 16 vCPUs (AMD EPYC).", "RPBE states of a free atom in the DFT code (1 atoms): 31 s on 8 vCPUs (AMD EPYC).", "RPBE points that settle a minimum, and its search for lower states, in the DFT code (65 atoms): 27 s on one H100.", "RPBE points that settle a saddle, and its search for lower states, in the DFT code (65 atoms): 36 s on one H100."]}